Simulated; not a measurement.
{"formula": "Sc8Rh2Al", "space_group": "Imm2", "property": "electric field gradients and quadrupole couplings", "method": {"name": "r²SCAN", "program": "dft", "known_error": "In our tests on 74 crystals, 83 quadrupole couplings of various elements lay typically 10% from the measured ones, and within 25% four times in five, though small ones can be far off."}, "notes": ["The gradients are for atoms at rest. Vzz is the tensor's principal value of largest size. A coupling is the size of eQVzz/h, for the isotope's tabulated quadrupole moment Q (Stone, IAEA, INDC(NDS)-0833, 2021). A site's number counts its element's sites in the structure's order."], "caution": "Some of these results are doubtful; see the notes after them.", "structure": {"cell": {"a": 4.86, "b": 14.727, "c": 6.444}, "sites": [["Sc", "2a", 0, 0, 0], ["Sc", "2b", 0, 0.5, 0.2265], ["Sc", "4d", 0, 0.1679, 0.6398], ["Sc", "4d", 0, 0.2095, 0.1057], ["Sc", "4d", 0, 0.3909, 0.7862], ["Rh", "4d", 0, 0.3298, 0.4034], ["Al", "2a", 0, 0, 0.43]], "relaxed_in": "r²SCAN", "starting_structure": "a calculated one from the Alexandria database"}, "values": {"sites": {"Sc1": {"Vzz_1e21_V_per_m2": -1.26, "asymmetry": 0.53, "isotope": "45Sc", "quadrupole_coupling_size_MHz": 6.68, "highest_NQR_line_MHz": 1.39}, "Sc2": {"Vzz_1e21_V_per_m2": -4.44, "asymmetry": 0.29, "isotope": "45Sc", "quadrupole_coupling_size_MHz": 23.6, "highest_NQR_line_MHz": 5.02}, "Sc3": {"Vzz_1e21_V_per_m2": 1.75, "asymmetry": 0.91, "isotope": "45Sc", "quadrupole_coupling_size_MHz": 9.3, "highest_NQR_line_MHz": 1.82}, "Sc4": {"Vzz_1e21_V_per_m2": 3.41, "asymmetry": 0.04, "isotope": "45Sc", "quadrupole_coupling_size_MHz": 18.1, "highest_NQR_line_MHz": 3.88}, "Sc5": {"Vzz_1e21_V_per_m2": -3.1, "asymmetry": 0.02, "isotope": "45Sc", "quadrupole_coupling_size_MHz": 16.5, "highest_NQR_line_MHz": 3.53}, "Rh": {"Vzz_1e21_V_per_m2": 7.79, "asymmetry": 0.8}, "Al": {"Vzz_1e21_V_per_m2": -1.16, "asymmetry": 0.61, "Vzz_axis": "along a", "isotope": "27Al", "quadrupole_coupling_size_MHz": 4.11, "highest_NQR_line_MHz": 1.16}}}, "ground_state": {"method": "r²SCAN", "program": "dft", "energy_above_hull_meV_per_atom": 60, "magnetic_order": "none"}, "notes_on_the_results": {"notes": ["By Löwdin's projections, Al's p orbital along the axis of Vzz holds 1.06 electrons, and the two across it 0.99 each on average. These counts move charge from anions to cations, so they compare only between sites with like neighbours, and to about 0.03 electron. In our tests an imbalance of under 0.2 electron followed the gradient poorly.", "At Sc1, Sc2, Sc3, Sc4, Sc5 and Rh, a coarser mesh of k-points may change the gradient by up to a quarter, or by 0.04 × 10²¹ V/m² where it is small.", "Where the asymmetry is near 1, Vzz's sign and axis say little."]}, "run_times": {"this_property": ["r²SCAN single point with electric field gradients, 2 runs (11 atoms): 14 s (432 k-points) and 29 s (960 k-points) on 16 vCPUs (AMD EPYC).", "r²SCAN single point (11 atoms, 432 k-points): 21 s on 16 vCPUs (AMD EPYC).", "Together these used 17 vCPU-minutes."]}}